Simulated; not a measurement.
{"formula": "InP3O9", "space_group": "Cc", "property": "second-order optical susceptibility", "method": {"name": "r²SCAN perturbation theory to third order, for the electrons at low frequency with the ions held", "program": "The DFT code, with our own scripts for the figures over directions", "known_error": "In our tests on 17 crystals with gaps over 1.5 eV in r²SCAN, a main entry was typically 15% from the one measured with infrared light and at worst 3 times it, in NaNO₂, and small entries were far rougher."}, "notes": ["The response has local fields but no excitons, and keeps r²SCAN's own gap, which is about 5.4 eV on its k-mesh, though a mesh can miss the band edges.", "d is half of χ⁽²⁾, in Voigt's notation with x along a, y along b and z normal to both. Symmetry, and Kleinman's at low frequency, gives the entries that aren't listed, and all change sign in the inverted crystal.", "A powder's d is Kurtz and Perry's root mean square over orientations, which ignores phase matching. The largest d is a size, without its sign.", "Miller's ratio is the powder's d over the cube of the mean linear susceptibility.", "The remaining notes are on the crystal's structure and ground state.", "The gap in r²SCAN is typically 20 to 30% too narrow, by our tests."], "structure": {"cell": {"a": 13.616, "b": 6.611, "c": 9.703, "beta": 127.56}, "sites": [["In", "4a", 0, 0.2352, 0], ["P", "4a", 0.1447, 0.1045, 0.8289], ["P", "4a", 0.2438, 0.4291, 0.7293], ["P", "4a", 0.355, 0.0835, 0.671], ["O", "4a", 0.0367, 0.1198, 0.831], ["O", "4a", 0.1359, 0.0478, 0.2086], ["O", "4a", 0.1605, 0.4167, 0.0973], ["O", "4a", 0.1685, 0.3211, 0.785], ["O", "4a", 0.2599, 0.2599, 0.6267], ["O", "4a", 0.27, 0.073, 0.0189], ["O", "4a", 0.3661, 0.4944, 0.8902], ["O", "4a", 0.397, 0.0142, 0.3372], ["O", "4a", 0.4523, 0.1621, 0.6598]], "relaxed_in": "r²SCAN", "starting_structure": "a calculated one from the Materials Project"}, "values": {"powder_d_pm_per_V": 0.56, "largest_d_with_pump_and_harmonic_polarised_alike_pm_per_V": 0.81, "light_polarised_for_that_d": "at θ = 15° from z and φ = 0° from x", "d_pm_per_V": {"d32": -0.78, "d33": 0.74, "d11": -0.19, "d31": 0.17, "d13": 0.15, "d12": -0.08}, "refractive_indices_for_light_polarised": {"at θ = 20° from z and φ = 0° from x": 1.586, "along b": 1.599, "at θ = 70° from z and φ = 180° from x": 1.607}, "miller_ratio_pm_per_V": 0.149}, "ground_state": {"method": "r²SCAN", "program": "dft", "energy_above_hull_meV_per_atom": 0, "magnetic_order": "none"}, "run_times": {"this_property": ["r²SCAN DFPT Raman tensors and χ⁽²⁾ with their ground state (26 atoms, 18 k-points, further k-points of its own for the field's response): 53 s on 16 vCPUs (AMD EPYC)."]}}